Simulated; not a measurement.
{"material": "amorphous Al₆₅Si₃₅ oxynitride with 12% N", "family": "silicate, aluminate and oxynitride glasses", "design": {"Al": 65, "Mg": 0, "Sr": 0, "La": 0, "Y": 0, "Sc": 0, "Ta": 0, "Ti": 0, "nitrogen": 12}, "nominal_atomic_percent": {"Al": 25.19, "Si": 13.56, "O": 53.89, "N": 7.35}, "method": "A learned potential (a NEP fitted to r²SCAN) cooled 16 melts of about 400 atoms from 3586 K at 7 K/ps in LAMMPS. Anions were kept from pairing in the melts, and any percentage of N in the name is of the anions. The densities and neighbours are the potential's, at 300 K, over the 16 that stayed amorphous. The mean coordination counts the anions around a cation, which lie within 2.4 Å of Al and 2.1 Å of Si, or 0.1 Å more for nitrogen. The neighbours are counted in the same way. The rest are means over small cells, which the potential quenched faster. r²SCAN in the DFT code relaxed the atoms without spin, in a cell whose volume the potential had set, and HSE06 was run on the result. A gap lies between a cell's highest filled and lowest empty levels at Γ, so tail and defect states count. The formation energy is from the elements' crystals and O₂ and N₂ molecules, with no correction. The quench is many orders of magnitude faster than any real melt's, and the glass has no hydrogen or pores, so a deposited film may be denser or lighter. This composition may crystallise, unmix or lose nitrogen when it is really melted.", "check_against_measurements": {"summary": "This method's density was compared with 56 measurements on bulk silicate, aluminate and oxynitride glasses, of which 23 were new after the potential's last refit. It was 4% low on average and 11% low at worst, in the only glass with Ta, and a change between two glasses was off by 3.7% (root mean square). Only one glass had Ti, and every one with nitrogen also had Mg, Sr, Sc, Y or La. The number density is the same quantity over the known mean mass, so it has the same errors. No deposited film was compared, and nor was any gap, formation energy or coordination number.", "properties": {"density": {"bar": "met", "least_change_taken_as_resolved": "8%"}, "number density": {"bar": "met", "least_change_taken_as_resolved": "8%"}}}, "density_g_per_cm3": {"mean": 2.752, "standard_error": 0.008}, "atoms_per_nm3": {"mean": 81.797, "standard_error": 0.237}, "mean_coordination": {"mean": 4.246, "standard_error": 0.008}, "formation_energy_ev_per_atom": {"mean": -2.776, "standard_error": 0.003}, "r2scan_gap_ev": {"mean": 3.683, "standard_error": 0.077}, "hse06_gap_ev": {"mean": 4.624, "standard_error": 0.072}, "each_glass_density_g_per_cm3": [2.763, 2.762, 2.712, 2.72, 2.715, 2.712, 2.775, 2.771, 2.765, 2.755, 2.775, 2.753, 2.69, 2.769, 2.792, 2.798], "neighbours": {"Al": {"O": {"number": 3.888, "distance_angstrom": 1.828}, "N": {"number": 0.484, "distance_angstrom": 1.894}}, "Si": {"O": {"number": 3.153, "distance_angstrom": 1.643}, "N": {"number": 0.857, "distance_angstrom": 1.715}}}, "small_cells": {"asked": 6, "relaxed": 6, "with_hse06": 6, "whose_relaxation_ended_early": 0, "with_crystalline_order": 0}, "run_times": ["a learned potential's quench at 7 K/ps in LAMMPS, 4 melts to a run, 4 runs (400 atoms): 3,909 to 4,590 s each on 4 vCPUs (AMD EPYC).", "a learned potential's quench of 6 small cells in LAMMPS (80 atoms): 261 s on 4 vCPUs (AMD EPYC).", "r²SCAN relaxation, 6 runs (80 atoms): 17 to 42 s each on 16 vCPUs (AMD EPYC, Intel Xeon).", "r²SCAN single point, 6 runs (80 atoms): 5 to 16 s each on 16 vCPUs (AMD EPYC, Intel Xeon).", "HSE06 single point, 6 runs (80 atoms): 15 to 38 s each on 16 vCPUs (AMD EPYC, Intel Xeon)."]}